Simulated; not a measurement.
{"formula": "FePd6Sb", "space_group": "P4/mmm", "property": "magnetic ground state among collinear orders", "method": {"name": "r²SCAN", "program": "dft", "known_error": "On metals of V to Ni other than oxides and halides in our tests, it told rightly whether a magnet has a net moment or is an antiferromagnet in 82 of 96, made strong magnets' net moments 14% too large on average, and gave moments to 13 of 22 that have no magnetic order. Its competing phases and elements may have used any of our builds. Put on one zero, their energies agreed within 0.13 meV per atom in nine of ten, but about one magnetic run in fifty ended in another state."}, "notes": ["The moments are spins alone, and a site's is that within a sphere whose radius is about 0.4 of its atom's shortest bond.", "A label such as Pd1 counts that element's sites, in the structure's order.", "The values with spin–orbit coupling rest on a further run, with no atom moved and the spins started along c. All the others leave it out.", "r²SCAN puts the magnetic metals Cr, Fe and Co too low in energy beside many of their compounds, so one that has been made can seem unstable, most of all where that element is among its competing phases.", "Plain r²SCAN's moments in the antiferromagnetic metals that we tested were about right where the measured ones are large, but 1 to 2 μB too high where those are about 2 μB or less. Plain r²SCAN also gives moments, small or large, to many metals that have no magnetic order."], "caution": "Some of these results are doubtful; see the notes after them.", "values": {"magnetic_order": "antiferromagnetic", "kind_of_order_is_decided_in_this_method": true, "net_moment_μB_per_formula_unit": 0.0, "site_moments_μB": {"Fe": [3.65, -3.65], "Pd1": [0.24, -0.24], "Pd3": [0.17, -0.17]}, "with_spin_orbit": {"sizes_of_spin_moments_μB": {"Fe": 3.64, "Pd": {"from": 0.0, "to": 0.24}}}, "without_it_on_the_same_k_points": {"sizes_of_spin_moments_μB": {"Fe": 3.65, "Pd": {"from": 0.0, "to": 0.25}}}, "list_of_orders": [{"order": "the ground state's order (spins opposed in none of the Fe–Fe pairs at 3.95 Å and all at 7.85 Å)", "energy_meV_per_magnetic_atom": -20}, {"order": "spins opposed in half of the Fe–Fe pairs at 3.95 Å and none at 7.85 Å", "energy_meV_per_magnetic_atom": -4.1}, {"order": "parallel spins", "energy_meV_per_magnetic_atom": 0}, {"order": "spins opposed in half of the Fe–Fe pairs at 3.95 Å and all at 7.85 Å", "energy_meV_per_magnetic_atom": 2.2}, {"order": "spins opposed in all of the Fe–Fe pairs at 3.95 Å and all at 7.85 Å", "energy_meV_per_magnetic_atom": 25}]}, "structure": {"cell": {"a": 3.955, "c": 7.827}, "sites": [["Fe", "1a", 0, 0, 0], ["Pd", "1c", 0.5, 0.5, 0], ["Pd", "1d", 0.5, 0.5, 0.5], ["Pd", "4i", 0, 0.5, 0.2392], ["Sb", "1b", 0, 0, 0.5]], "relaxed_in": "r²SCAN", "starting_structure": "a calculated one from the Alexandria database"}, "ground_state": {"method": "r²SCAN", "program": "dft", "energy_above_hull_meV_per_atom": 29}, "notes_on_the_results": {"notes": ["By their coarse meshes of k-points, the list's energies can be several meV off.", "Spins are parallel out to 5.59 Å, and opposed in all of the Fe–Fe pairs at 7.83 Å and in none at 7.91 Å. The spins form alternating (001) layers, 7.8 Å apart.", "This is the lowest state found from seven collinear starts. The list's distances and energies, per Fe, are from rougher runs with fewer k-points, on the structure relaxed from parallel spins. With the two compared states relaxed and with the full k-points, this state lies 18.6 meV per Fe below parallel spins. The list leaves out further states, from +42 up."]}}